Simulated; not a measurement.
{"formula": "MgTa2Ir3Sb3", "space_group": "Cc", "property": "point defect", "of": {"defect": "N on Sb's site", "site": ["Sb", "4a", 0.2662, 0.4198, 0.7488]}, "method": {"name": "HSE06 supercell at one k-point, with the atoms held where r²SCAN left them after a search in PBEsol, and corrected for its size", "program": "VASP 6.6.1, with our DFT code for the band gap and the permittivities, and pydefect 0.10.1 for the correction"}, "notes": ["This method has missed carriers that trap themselves on low-spin Co in its oxides, so it may miss one on Ir here, and a level near a band edge may in truth be deeper.", "An electron that might trap itself beside it wasn't sought. Only the nearest neighbours are listed, so longer bonds may be left out."], "caution": "Some of these results are doubtful; see the notes after them.", "values": {"host_band_gap_eV": 1.52, "stable_charges": null, "transition_levels": [{"charges": "0/-2", "above_valence_band_eV": null, "below_conduction_band_eV": null}, {"charges": "-2/-3", "above_valence_band_eV": 0.74, "below_conduction_band_eV": 0.79}, {"charges": "-3/-4", "above_valence_band_eV": 1.04, "below_conduction_band_eV": 0.49}]}, "structure": {"cell": {"a": 7.608, "b": 13.17, "c": 7.614, "beta": 109.51}, "sites": [["Mg", "4a", 0, 0.0856, 0], ["Ta", "4a", 0.0027, 0.2517, 0.5052], ["Ta", "4a", 0.0048, 0.4168, 0.0051], ["Ir", "4a", 0.3644, 0.4065, 0.1145], ["Ir", "4a", 0.3721, 0.2402, 0.6373], ["Ir", "4a", 0.3969, 0.0833, 0.1368], ["Sb", "4a", 0.2417, 0.0774, 0.7565], ["Sb", "4a", 0.2508, 0.2468, 0.2578], ["Sb", "4a", 0.2662, 0.4198, 0.7488]], "relaxed_in": "r²SCAN", "starting_structure": "a calculated one from the Open Quantum Materials Database"}, "ground_state": {"method": "r²SCAN", "program": "our DFT code", "energy_above_hull_meV_per_atom": 0, "magnetic_order": "none"}, "notes_on_the_results": {"notes": ["Charges from +2 to −4 were calculated, in a supercell of 54 atoms whose images lie 9.8 Å apart. There, at one mean-value k-point, away from Γ, VASP relaxed 35 defect structures with PBEsol, and then, with r²SCAN, the best at each charge that the defect held. A relaxation stops, often at its first step in the second functional, once it is predicted to gain under 4 meV more in the first or 8 meV in the second, and that gain is counted. One that runs out of steps may have up to 50 meV left. The size correction (after Kumagai and Oba) uses a static permittivity of 22 to 23 by axis. Of three sites it is on the one that is lowest at a charge of 0, by 0.02 and 0.14 eV in PBEsol. Its other charges were started only there, and on another site its levels may differ.", "VASP then ran HSE06 on seven of the defect's structures and on the perfect cell, with the atoms held. Those are the states that were stable in r²SCAN or might become so, and the hybrid hasn't tested any other charge. The valence-band top is the perfect cell's highest level, moved by r²SCAN's step from its k-point to the true top, and the gap of 1.5 eV is HSE06's by our DFT code. These values leave out spin–orbit coupling, which narrows the ground state's gap by 0.10 eV.", "A carrier is widely spread in the hybrid. In so small a cell its exchange with itself and the size correction then make its level too deep, so that isn't settled. In our tests such acceptors came out 0.15 to 0.35 eV deeper than measured.", "As the Fermi level rises through the gap, the defect's charge seems to go from 0 to −2, then −3, then −4. (0/−2) isn't settled, and came out 0.35 eV above the valence-band top and 1.17 eV below the conduction-band bottom. It takes more than one electron at once (negative U), and there the charge −1 lies 0.17 eV higher. (−2/−3) lies 0.74 eV above the valence-band top and 0.79 eV below the conduction-band bottom. (−3/−4) lies 1.04 eV above the valence-band top and 0.49 eV below the conduction-band bottom. No positive state was found to be stable in the gap.", "Counting from the valence-band top, the study from r²SCAN's energies, in the same gap, has (0/−1) at 0.12 eV; (−1/−2) shallow, about 0.16 eV from the valence-band top by a hydrogen-like model; (−2/−4) at 0.95 eV. Not all of that study's levels are settled.", "At a charge of 0, it has 1 Ir at 2.06 Å, 2 Ta at 2.07 to 2.10 Å and 1 Mg at 3.09 Å, where Sb had 4 Ir at 2.64 to 2.72 Å, 2 Mg at 3.00 to 3.05 Å and 3 Ta at 3.09 to 3.14 Å (of which 1 Mg is now 4.28 Å away, 1 Ta is now 4.43 Å away and 3 Ir are now 3.08 to 4.24 Å away), and lies 1.7 Å off the site. At a charge of −2, it has 1 Ir at 2.06 Å, 2 Ta at 2.08 to 2.15 Å and 1 Mg at 2.11 Å, where Sb had 4 Ir at 2.64 to 2.72 Å, 2 Mg at 3.00 to 3.05 Å and 3 Ta at 3.09 to 3.14 Å (of which 1 Mg is now 3.30 Å away, 2 Ta are now 3.92 to 4.61 Å away and 3 Ir are now 3.03 to 4.46 Å away), and lies 1.8 Å off the site, and one Mg atom has moved 2.7 Å towards the defect's site. At a charge of −3, with one unpaired electron and 66% of the atoms' spin on four Ta and two Ir, it has 2 Ta at 2.06 Å, 1 Ir at 2.06 Å and 1 Mg at 2.09 Å, where Sb had 4 Ir at 2.64 to 2.72 Å, 2 Mg at 3.00 to 3.05 Å and 3 Ta at 3.09 to 3.14 Å (of which 1 Mg is now 4.57 Å away, 2 Ta are now 3.92 to 4.64 Å away and 3 Ir are now 3.22 to 4.46 Å away), and lies 1.9 Å off the site, and one Mg atom has moved 2.8 Å towards the defect's site. At a charge of −4, it has 2 Ta at 2.04 Å, 1 Ir at 2.06 Å and 1 Mg at 2.10 Å, where Sb had 4 Ir at 2.64 to 2.72 Å, 2 Mg at 3.00 to 3.05 Å and 3 Ta at 3.09 to 3.14 Å (of which 1 Mg is now 4.58 Å away, 2 Ta are now 3.92 to 4.64 Å away and 3 Ir are now 3.23 to 4.47 Å away), and lies 1.9 Å off the site, and one Mg atom has moved 2.8 Å towards the defect's site.", "At a charge of 0 a carrier has a wide orbital, which in so small a cell gains up to 0.12 eV too much by exchange with itself, so it may be bound that much less.", "In r²SCAN another spin lay about as low at a charge of 0. The hybrid wasn't run with that spin, so such a charge may be more stable than it seems here.", "The remaining notes are on the crystal's structure and ground state.", "Without spin–orbit coupling, a narrow gap in r²SCAN of a compound of Sb, Te, Hg or Tl can be too wide as well as too narrow."], "on_the_method": {"known_error": "This sort of defect wasn't checked systematically, but donors' levels deeper than 0.1 eV were 0.3 eV from measured ones on average, and anion vacancies' 0.5 eV."}}, "run_times": {"this_property": ["Our DFT code, r²SCAN single point (18 atoms, 3×3×3 k-mesh): 22 s on 4 vCPUs (Intel Xeon).", "Our DFT code, HSE06 single point with band energies (18 atoms, 36 k-points, bands at 2 k-points): 4.2 min on 16 vCPUs (Intel Xeon).", "Our DFT code, r²SCAN single point with band energies (18 atoms, 63 k-points, bands at 4 k-points): 38 s on 4 vCPUs (Intel Xeon).", "Our DFT code, r²SCAN DFPT Γ-point phonons, permittivity and Born charges with their ground state (18 atoms, 4×4×4 k-mesh, further k-points of its own for the field's response): 5.5 min on 16 vCPUs (Intel Xeon).", "pydefect, finite-size charge corrections, 41 runs: 2 to 4 s each on 4 vCPUs (AMD EPYC), summing to 95 s.", "Its runs, timed or not, include those on the perfect crystal, and the semilocal search for the defect's structures."]}}